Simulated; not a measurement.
{"title": "The resistivity that dilute Ta adds to Ru", "method": "Plane-wave PAW DFT in our DFT code, at 570 eV with a Fermi–Dirac smearing of 0.1 eV. In a small cell of 72 sites, r²SCAN relaxed each defect from one or more shaken starts with no symmetry, and the lowest end was searched for lower electronic and magnetic states in each functional but LAK, which is run without spin, and only where r²SCAN finds no moment. A moment that gains under 0.01 eV is dropped. That form, and up to two within 0.2 eV of it, were then relaxed with their symmetry held in a large cell of 216 sites at the crystal's own lattice, which chose between them. The resistivity is that of a lone defect in the infinite metal, to all orders in the large cell's self-consistent potential (on 4×4×4 k-points), and is averaged over its equivalent sites and orientations. One at.% is one defect for each 100 of the crystal's atoms. PBEsol, RPBE and LAK take the same structure, scaled to their own volume of the crystal. It's the cold, dilute limit, with no phonons, clusters or Kondo effect, and with no spin–orbit coupling unless that is named.", "our tests": "In our r²SCAN tests on about ten symmetric defects in six good metals, a denser mesh or a smearing of 0.04 eV changed the resistivity by at most 2%, and a cell of half the size by at most 4% (or 5% for one very weak scatterer). On 28 impurities' places, about twice as many fresh starts of the same kinds found nothing lower by more than about 0.01 eV, but other kinds of start often did. The functionals' spread is no bound on the error. Where H, B, C, N, O, F, P, S, Cl or Ar stands for a host atom, it was also searched from farther off that site. That found a lower form or pair at about one site in five, as their records say. Other guests had that search only in a few roomy hosts. About 600 of the searched sites also had a wider search in VASP, which led to a still lower form or pair at about 4% of them, so some of the rest probably have one too.", "lab check": "This method passed its lab check on elemental metals. The main method differed from the measured residual resistivities of 67 solutes and vacancies, in 12 elemental metals, by 30% on average, where our limit for passing is 35%. The 6 vacancies were off by a factor of 1.6 on average (5 too high), and the 12 solutes in cobalt by a factor of 1.6 on average (11 too low). The worst was a magnetic solute, too low by a factor of 4.9 in r²SCAN, but within a quarter in three other functionals. The main method differed from 6 less certain values, among them Ru's only two, by a factor of 2.3 on average. We found no measurement for Rh, Ir or a compound.", "host": {"formula": "Ru", "structure": "hcp", "space group": "P6_3/mmc (194)", "a, b and c in r²SCAN, Å": [2.705, 2.705, 4.264]}, "defects": [{"defect": "Ta on the Ru site", "the added resistivity in the dilute limit, in µΩ·cm per at.%, as a mean over directions": {"r²SCAN": 2.89, "PBEsol": 2.8, "RPBE": 2.9, "LAK": 3.12}, "the methods' range, as % of their mean": 11, "that resistivity along each axis, in r²SCAN": {"a": 3.1, "c": 2.48}, "that resistivity from the small cell, in r²SCAN": {"relaxed": 2.86, "with the host's atoms left on their sites": 2.61, "relaxed, with spin–orbit coupling": 3.0}, "the relaxed defect, in r²SCAN": {"nearest atoms' distances from it, Å (and those of their sites in the perfect crystal)": ["6 Ru at 2.68 (2.64)", "6 Ru at 2.74 (2.70)"], "largest move of a host atom, Å": 0.04, "swelling of the crystal at a fixed number of sites, Å³, from the stress": 4.3, "Bader charge, e": 1.4}, "search": {"starts": 1}}], "series": ["The resistivity of Ta in place of an atom in conductors for wiring", "The resistivity of foreign atoms on the Ru site of Ru"], "structures, in r²SCAN": {"crystal": {"primitive vectors, Å": [[2.7045, 0.0, 0.0], [-1.3523, 2.3422, 0.0], [0.0, 0.0, 4.2635]], "atoms, Å": ["Ru 0 1.5615 1.0659", "Ru 1.3523 0.7807 3.1976"], "supercell, in primitive vectors": [[3, -3, 0], [-3, -6, 0], [0, 0, -4]]}, "Ta on the Ru site": {"place in the crystal, Å": [0.0, 1.561, 1.066], "nearest atoms, from there": ["Ta 0 0 0", "Ru 0 1.583 -2.16", "Ru 0 1.583 2.16", "Ru 1.371 -0.792 -2.16", "Ru 1.371 -0.792 2.16", "Ru -1.371 -0.792 -2.16", "Ru -1.371 -0.792 2.16", "Ru 2.735 0.009 0", "Ru 1.376 2.364 0", "Ru -1.376 2.364 0", "Ru 1.36 -2.374 0", "Ru -1.36 -2.374 0", "Ru -2.735 0.009 0", "Ru 2.7 1.559 -2.132", "Ru 2.7 1.559 2.132", "Ru 0 -3.118 -2.132", "Ru 0 -3.118 2.132", "Ru -2.7 1.559 -2.132", "Ru -2.7 1.559 2.132", "Ru 0 0 4.253", "Ru 0 0 -4.253"]}}, "run_times": ["r²SCAN relaxation of the perfect crystal in our DFT code (2 atoms): 9 s on 8 vCPUs (AMD EPYC).", "r²SCAN relaxations from several starts, without symmetry, in our DFT code (72 atoms): 917 s on 16 vCPUs (AMD EPYC).", "r²SCAN search for lower electronic states in our DFT code (72 atoms): 3,185 s on 16 vCPUs (Intel Xeon).", "PBEsol stresses of the perfect crystal, for its volume, in our DFT code (2 atoms): 14 s on 8 vCPUs (AMD EPYC).", "PBEsol search for lower electronic states in our DFT code (72 atoms): 218 s on 16 vCPUs (AMD EPYC).", "RPBE stresses of the perfect crystal, for its volume, in our DFT code (2 atoms): 15 s on 8 vCPUs (AMD EPYC).", "RPBE search for lower electronic states in our DFT code (72 atoms): 218 s on 16 vCPUs (AMD EPYC).", "r²SCAN relaxation in our DFT code (216 atoms): 456 s on 16 vCPUs (AMD EPYC).", "r²SCAN residual resistivity in our DFT code, in which at least one calculation stopped for want of memory: 835 s on 16 vCPUs (AMD EPYC).", "r²SCAN residual resistivity in our DFT code (216 atoms): 34 s on one H200.", "PBEsol residual resistivity in our DFT code, in which at least one calculation stopped for want of memory: 512 s on 16 vCPUs (AMD EPYC).", "PBEsol residual resistivity in our DFT code (216 atoms): 25 s on one H200.", "RPBE residual resistivity in our DFT code, in which at least one calculation stopped for want of memory: 518 s on 16 vCPUs (AMD EPYC).", "RPBE residual resistivity in our DFT code (216 atoms): 26 s on one H200.", "LAK stresses of the perfect crystal, for its volume, in our DFT code (2 atoms): 19 s on 8 vCPUs (AMD EPYC).", "LAK residual resistivity in our DFT code, in which at least one calculation stopped for want of memory: 276 s on 16 vCPUs (AMD EPYC).", "LAK residual resistivity in our DFT code (216 atoms): 53 s on one H200.", "r²SCAN residual resistivity in our DFT code, 2 runs (72 atoms): 117 to 170 s each on 16 vCPUs (AMD EPYC).", "r²SCAN+SOC residual resistivity in our DFT code (72 atoms): 971 s on 16 vCPUs (AMD EPYC).", "r²SCAN single point on the perfect supercell in our DFT code, 2 runs (72 to 216 atoms): 18 to 61 s each on 16 vCPUs (AMD EPYC).", "PBEsol single point on the perfect supercell in our DFT code (216 atoms): 57 s on 16 vCPUs (AMD EPYC).", "RPBE single point on the perfect supercell in our DFT code (216 atoms): 56 s on 16 vCPUs (AMD EPYC).", "r²SCAN stresses of the perfect crystal, for its volume, in our DFT code (2 atoms): 17 s on 8 vCPUs (AMD EPYC)."]}